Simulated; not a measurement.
{"film": "amorphous Ga₂O₃", "defect": "one added O", "series": "Added O atoms in amorphous Ga₂O₃, from site to site", "method": "Plane-wave PAW DFT in our DFT code, at the one k-point (¼, ¼, ¼) and at the film's own fixed lattice. r²SCAN found the structures, with the middle of a smooth cutoff at 330 eV in the searches and then at 540 eV. HSE06, DD-PBE0 and HISS are single points at those structures, at 510 eV. DD-PBE0 has 1/ε∞ = 0.307 of exact exchange, by the film's calculated ε∞, and HISS is a double range-separated hybrid. An even number of electrons was relaxed without spin, and then tested for a lower magnetic state in r²SCAN, but in the hybrids only at a peroxide's saddles with a narrow gap. \"HSE06, relaxed\" is no single point, but has each structure converged again in HSE06. At each charge DFT relaxed starting structures about the site. Where a first round of those gave a form of the wanted sort, with an even number of electrons, a learned potential proposed more. The lowest form of that sort was taken, which needn't be the lowest in the cell. Where hops were searched, it then settled, step by step, into any lower minimum that it reaches with its charge kept, either over less than 0.2 eV or, if that minimum is no hop away, by a way no higher than its lowest hop. The film wasn't annealed about it. At −2 the added O is an oxide ion like the rest, and is taken to be the one that is left over when all O are matched to the perfect film's sites by the least movement. At 0 two O are bonded, as a peroxide. The first starts lay within about 3.5 Å of the chosen O, and were followed wherever they relaxed to. The charge −1, which has one hole within 4.2 Å of the added O, was searched from their forms. A single hole counts as trapped if two atoms have at least 0.45 of its spin in r²SCAN, by Hirshfeld's moments. r²SCAN tends to spread a hole, and to distort the film too little about it. It may find none where a hybrid would, and the hybrids' single points may bind one too weakly. That, or a missed form, would make the correlation energy U too low. So a hole was also relaxed in HSE06 directly, with the metals pushed back from one O near the defect, and the spin set there. It began from r²SCAN's lowest minimum, or from the form with no hole, and r²SCAN's starts may include its result. In \"HSE06, relaxed\", levels and comparisons between sites take the lower of the two forms, unless that hole went over 4.2 Å away. Where it's over 0.1 eV the lower, those comparisons leave out the other methods' values that involve this charge, as a film's means always do. They leave out those values in every method where HSE06's hole didn't stay at the defect, and r²SCAN's lies over 0.2 eV above one that spread or went elsewhere. A formation energy has the Fermi level at the same method's conduction edge, counts O from ½O₂ at rest, and has Kumagai and Oba's correction for a charge's images. A level (q/q′) is the Fermi level at which those charges' lowest forms tie. Unless they say otherwise, levels are counted from the same method's conduction edge in the perfect cell, with its atoms at rest, so a positive one is in the band. The valence edge is that cell's highest filled level, and a level under it means that the holes would rather be in the band. Two charges' forms may lie at different places, and what is calculated from both then includes the energy of that move. The edges are from a 2×2×2 mesh through Γ. Electrons that spread over more than a quarter of the atoms are the band's, and give no value. Atoms' charges and spins, lengths and harmonic wavenumbers are r²SCAN's, the last with all but the defect's own atoms held. A free energy adds the ideal gases, those atoms' modes and an O₂'s spin states, less the chosen O's three modes for each O of the film that those atoms include or replace, and no other change in the film's vibrations or edges. To see whether the glass itself had relaxed, each of r²SCAN's forms was undone and relaxed, which can miss a gain. A form one hop away wasn't, and may include one. It's the end of a hop that was recorded, and others may end lower. In, Ga and Zn count as bonded to O, F or N within 2.65, 2.35 and 2.5 Å, and to Cl within 0.35 more. Two anions are bonded within 2.1 Å, or 2.3 with Cl. A metal's count of O leaves out an added O₂. Its bond to O is broken or made if it passes that length by 0.15 Å on both sides. Coordinates are in Å from the middle of the defect's anions, or from the O that has most of a lone hole, as are a form's distances to the chosen site and to other forms. The film's change leaves out any atom that is added or taken out, with its bonds.", "film's_making": "The film is modelled by 8 cubic, periodic and stoichiometric cells of 180 atoms, with no surface and no hydrogen of their own. A learned potential cooled each from a melt, at 10 K/ps from 1,900 to 700 K, at no pressure. r²SCAN relaxed the cells to zero pressure, though a cube keeps a shear stress of about 1 GPa, and aged them: it put a vacancy (neutral, and +2) or a proton at each O, or a hydride beside each metal atom, relaxed, undid that and relaxed again, and kept any form that was over 0.04 eV lower with no O–O or metal–metal bond. A wider search can still find lower ones. A sputtered or ALD film isn't made so, and its structure may differ.", "known_errors": "At 30 sites of ten such defects in three compositions, r²SCAN's search was repeated with up to twice the starts and other random shakes. Of their 55 forms, 51 kept their energy within 0.05 eV. The other four differed by 0.3 to 0.5 eV (20 to 35% of r²SCAN's mean gap), two each way, so a search can miss a lower form. In cells four times as large, relaxed again in r²SCAN at the lower cutoff and with no new search, 55 formation energies moved by 0.13 eV, and 39 levels by 0.12 (root mean squares; both about 9% of that gap). Those of charged added O, of two holes and of two trapped electrons moved by up to 0.5. At the same structures, 16 r²SCAN levels differed in VASP by 0.04 eV, and 47 formation energies by 0.08 (root mean squares; 3 and 6% of that gap). From each method's conduction edge, 27 two-electron levels of added O, and of N, F or Cl in an O's place, lay on average 0.60 eV higher in r²SCAN than in the RPA with G₀W₀'s edge, and 0.42 higher in HSE06 (20 and 14% of G₀W₀'s gap). DD-PBE0's and HISS's differed from the RPA's by 2 and 4% of it (root mean squares).", "lab_check": "No energy or level of this defect in an amorphous film was compared with a measurement, so those and their trends with composition are unchecked. We found no sound measured energy of a peroxide of In, Ga or Zn. In crystals, the enthalpies of making Li₂O₂, SrO₂ and BaO₂ from their metals' oxides and O₂ were compared with measured ones, at 298 K and with r²SCAN's harmonic modes. HSE06's were too high by 0.29 eV for each added O (a root mean square; 49% of their size), which misses our bar of 0.2 eV, DD-PBE0's by 49%, HISS's by 41% and r²SCAN's by 27%. HSE06's changes between metals were off by 17% of the measured changes, within our bar of 50%. HSE06's gap of amorphous InGaZnO₄ is 21% under measured ones, and DD-PBE0's and HISS's are 8 to 9% over.", "cell": {"atoms": "Ga72 O108", "side_Å": 12.91, "film's_density_g/cm³": 5.26}, "site": "cell 6, site 112, an O that was chosen at random, apart from its cell's others", "cell's_gap_eV": {"r²SCAN": 2.29, "HSE06": 3.44, "DD-PBE0": 4.73, "HISS": 4.48, "HSE06, relaxed": 3.45}, "calculated_static_permittivity_in_the_correction": 11.1, "charges": [{"charge": "0", "starting_structures": "48", "it_is": "a peroxide ion", "bonds": ["O–O at 1.483 Å"], "its_anions": [{"atom": "O", "its_metals_(and_how_many_O_each_has)": "Ga at 2.07 Å (5 O), Ga at 2.08 Å (5 O)", "Bader_charge_e": -0.66}, {"atom": "O", "its_metals_(and_how_many_O_each_has)": "Ga at 1.92 Å (5 O), Ga at 1.96 Å (5 O)", "Bader_charge_e": -0.75}], "from_the_chosen_site_Å": 3.18, "film's_change": {"furthest_move": "O by 0.44 Å", "bonds_broken": "1 Ga–O", "bonds_made": "1 Ga–O"}, "atoms_within_3.5_Å_xyz": "O 0.21 -0.38 -0.60; O -0.21 0.38 0.60; Ga -0.23 -2.14 0.40; Ga -2.11 0.65 0.43; Ga 1.05 1.88 0.77; Ga -0.37 0.86 -2.16; O 0.70 2.08 -1.18; O -1.99 -1.58 0.29; O 1.10 -1.77 1.64; O -2.24 0.74 -1.46; O 2.71 1.01 0.85; O -0.74 0.27 3.10; O -2.07 2.42 0.99; O 0.53 -0.32 -3.30; O 0.31 -3.25 -0.92; Ga 0.45 -1.12 3.27", "its_own_atoms'_wavenumbers_cm⁻¹": [872, 582, 464, 380, 334, 294], "formation_energy_eV": {"r²SCAN": 0.55, "HSE06": 0.76, "DD-PBE0": 0.75, "HISS": 0.73, "HSE06, relaxed": 0.78}, "to_add_for_a_free_energy_eV": {"against": "0.2 bar of O₂"}}, {"charge": "−1", "starting_structures": "9", "its_anions": [{"atom": "O", "its_metals_(and_how_many_O_each_has)": "Ga at 1.97 Å (6 O), Ga at 1.98 Å (5 O), Ga at 2.03 Å (5 O), Ga at 2.15 Å (5 O)", "Bader_charge_e": -1.35}], "atoms_with_at_least_0.1_of_the_hole's_spin": [{"atom": "O", "its_metals_(and_how_many_O_each_has)": "Ga at 1.96 Å (6 O), Ga at 1.99 Å (5 O)", "Bader_charge_e": -0.83, "spin": 0.77, "is_the_defect's_own_atom": false}, {"atom": "O", "its_metals_(and_how_many_O_each_has)": "Ga at 1.80 Å (4 O), Ga at 1.97 Å (5 O), Ga at 2.02 Å (6 O)", "Bader_charge_e": -1.26, "spin": 0.11, "from_the_first_Å": 2.5, "is_the_defect's_own_atom": false}], "from_the_chosen_site_Å": 4.93, "film's_change": {"furthest_move": "O by 0.92 Å", "move_over_0.5_Å": "1 O and 1 Ga", "bonds_broken": "2 Ga–O", "bonds_made": "1 Ga–O"}, "atoms_within_3.5_Å_xyz": "O 0.00 0.00 0.00; Ga 1.68 0.57 0.85; Ga -1.25 0.15 1.53; Ga 0.06 1.49 -1.38; Ga 0.62 -2.05 -0.18; O 1.86 1.14 -1.07; Ga -1.99 -0.64 -1.32; O -1.16 -2.14 -0.71; O 1.83 -1.41 1.08; O 0.42 0.64 2.43; O -2.51 0.52 0.09; O -1.06 0.46 -2.49; O -0.72 2.70 -0.11; O -1.78 -1.54 1.90; O 1.71 2.47 1.32; O 1.56 -2.55 -1.70", "formation_energy_eV": {"r²SCAN": -0.37, "HSE06": -0.34, "DD-PBE0": -0.97, "HISS": -0.99, "HSE06, relaxed": -0.39}, "of_which_the_images'_correction_in_r²SCAN_eV": 0.13, "the_hole_as_it_relaxed_in_HSE06_directly,_with_that_method's_lengths_and_spins": {"its_anions": [{"atom": "O", "its_metals_(and_how_many_O_each_has)": "Ga at 1.95 Å (6 O), Ga at 1.98 Å (5 O), Ga at 2.02 Å (5 O), Ga at 2.19 Å (5 O)"}], "atoms_with_at_least_0.1_of_the_hole's_spin": [{"atom": "O", "its_metals_(and_how_many_O_each_has)": "Ga at 1.98 Å (6 O), Ga at 1.98 Å (5 O)", "spin": 0.83, "is_the_defect's_own_atom": false}], "from_the_chosen_site_Å": 4.94, "from_the_other_charges'_forms_Å": {"0": 3.8, "−2": 0.2}, "film's_change": {"furthest_move": "Ga by 0.92 Å", "move_over_0.5_Å": "1 Ga and 1 O", "bonds_broken": "3 Ga–O", "bonds_made": "1 Ga–O"}, "formation_energy_eV": {"HSE06, relaxed": -0.39}}}, {"charge": "−2", "starting_structures": "39", "it_is": "an oxide ion", "its_anions": [{"atom": "O", "its_metals_(and_how_many_O_each_has)": "Ga at 1.97 Å (5 O), Ga at 2.02 Å (5 O), Ga at 2.03 Å (5 O), Ga at 2.12 Å (5 O)", "Bader_charge_e": -1.33}], "from_the_chosen_site_Å": 4.74, "film's_change": {"furthest_move": "Ga by 0.85 Å", "move_over_0.5_Å": "1 Ga and 3 O", "bonds_broken": "4 Ga–O", "bonds_made": "1 Ga–O"}, "atoms_within_3.5_Å_xyz": "O 0.00 0.00 0.00; Ga 1.48 1.00 0.83; Ga -1.34 0.17 1.50; Ga 0.43 -1.98 -0.17; Ga -0.16 1.52 -1.47; O 1.64 1.33 -1.19; O 0.26 0.75 2.38; O -1.37 -2.08 -0.68; O -2.56 0.54 0.05; O 1.51 -1.79 1.32; Ga -2.21 -0.64 -1.38; O -0.86 2.70 -0.14; O -1.26 0.46 -2.54; O -1.98 -1.45 1.94; O 1.36 -2.50 -1.71; O 3.25 0.37 1.02", "its_own_atoms'_wavenumbers_cm⁻¹": [539, 476, 435], "highest_filled_Kohn–Sham_level,_where_it's_over_the_valence_edge_and_lies_at_the_defect,_from_the_conduction_edge_eV": {"HSE06": -2.98, "DD-PBE0": -4.27, "HISS": -4.0, "HSE06, relaxed": -3.0}, "formation_energy_eV": {"r²SCAN": -1.84, "HSE06": -2.2, "DD-PBE0": -3.37, "HISS": -3.3, "HSE06, relaxed": -2.24}, "of_which_the_images'_correction_in_r²SCAN_eV": 0.46, "to_add_for_a_free_energy_eV": {"against": "0.2 bar of O₂"}}], "between_the_charges'_forms_in_r²SCAN_Å": {"0 and −1": 3.8, "0 and −2": 3.6, "−1 and −2": 0.2}, "levels_from_the_conduction_edge_eV": {"(0/−2)": {"r²SCAN": -1.2, "HSE06": -1.48, "DD-PBE0": -2.06, "HISS": -2.02, "HSE06, relaxed": -1.51}, "(0/−1)": {"r²SCAN": -0.92, "HSE06": -1.1, "DD-PBE0": -1.73, "HISS": -1.72, "HSE06, relaxed": -1.16}, "(−1/−2)": {"r²SCAN": -1.47, "HSE06": -1.86, "DD-PBE0": -2.39, "HISS": -2.32, "HSE06, relaxed": -1.85}}, "those_levels_over_the_valence_edge_eV": {"(0/−2)": {"r²SCAN": 1.1, "HSE06": 1.96, "DD-PBE0": 2.67, "HISS": 2.46, "HSE06, relaxed": 1.95}, "(0/−1)": {"r²SCAN": 1.37, "HSE06": 2.34, "DD-PBE0": 3.0, "HISS": 2.76, "HSE06, relaxed": 2.29}, "(−1/−2)": {"r²SCAN": 0.83, "HSE06": 1.58, "DD-PBE0": 2.34, "HISS": 2.16, "HSE06, relaxed": 1.6}}, "correlation_energy_U,_the_second_electron's_level_less_the_first's_eV": {"r²SCAN": -0.54, "HSE06": -0.76, "DD-PBE0": -0.67, "HISS": -0.6, "HSE06, relaxed": -0.69}, "stablest_of_these_charges_at_the_conduction_edge,_before_any_hop": {"r²SCAN": "−2", "HSE06": "−2", "DD-PBE0": "−2", "HISS": "−2", "HSE06, relaxed": "−2"}, "those_methods_agree_on_it": true, "note_on_the_runs": "A run of rough relaxations has up to four, with the time of all and the steps of the longest.", "run_times": ["rough r²SCAN relaxations of a search, in our DFT code, 36 runs (180 to 181 atoms): 171 to 1,450 s each on 4 vCPUs (AMD EPYC, Intel Xeon).", "relaxations with a learned potential, and not DFT, 2 runs (181 atoms): 7 to 9 s each on one shared H100.", "r²SCAN relaxation and single point, in our DFT code, 5 runs (180 to 181 atoms): 245 to 392 s each on 8 vCPUs (AMD EPYC, Intel Xeon).", "single points in HSE06, DD-PBE0, HISS, with the search for lower states, in our DFT code, 3 runs (181 atoms): 35 to 111 s each on one H100.", "HSE06 relaxation and single point, in our DFT code, 4 runs (181 atoms): 21 to 53 s each on one H100.", "r²SCAN force constants by finite differences, in our DFT code, 3 runs (180 to 181 atoms): 220 to 517 s each on 8 vCPUs (AMD EPYC).", "the molecule O₂ in each method, in our DFT code (2 atoms): 46 s on one H200.", "rough r²SCAN relaxations of a search, in our DFT code (180 atoms): 62 s on 8 vCPUs (AMD EPYC).", "single points in HSE06, DD-PBE0, HISS, with the search for lower states, in our DFT code (180 atoms): 54 s on one H200.", "HSE06 relaxation and single point, in our DFT code (180 atoms): 27 s on one H200.", "single points in r²SCAN, HSE06, DD-PBE0, HISS, with the search for lower states, in our DFT code (180 atoms): 147 s on one H200.", "single points in HSE06, with the search for lower states, in our DFT code (180 atoms): 38 s on one H200."]}